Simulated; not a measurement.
{"material": "amorphous SiO₂/largely crystalline HfO₂ with an oxide layer of Pr, at 3.6×10¹⁴ cations/cm²", "family": "thinner and thicker dipole layers between amorphous silica and largely crystalline hafnia", "design": {"dopant": "Pr", "codopant": null, "share": 50, "cations": 4}, "added_cations_1e14_per_cm2": {"Pr": 3.63}, "method": "Learned potentials made this structure. NEP89 quenched the two films, and PET-MAD relaxed them, and then, with every mass set to 25 u, melted the middle of the stack at 5000 K, held it at 3200 K for 4.5 ps, cooled it to 1400 K in 9 ps and then to 100 K, and relaxed it. r²SCAN in our DFT code at 500 eV (PAW, Γ point, dipole correction) then relaxed it for up to 12 steps, towards 0.12 eV/Å. Atoms tagged 0 stayed where the potentials put them, and those tagged 2 moved as one body. The undoped stacks' and crystalline oxides' values were calculated beforehand in our DFT code, with the same PAW files. A threshold shift is the vacuum step of a blank, which is the same stack with a layer of HfO₂, less this stack's. The learned potential is poor for open 4f shells, so it melted La in place of Pr, and only the DFT relaxation tells the two apart. There Pr is trivalent, with its 4f electrons held in the core, so their levels are left out of the gap. The blank's layer has as many cations as this one. What HSE06 adds to the blank is taken from a blank with eight. No cell was tested for whether bonds still join the silica to the hafnia.", "check_against_measurements": "At this dose the method failed its check. With La, Al and Y, mean shifts from the blank were 0.165 V off, where predicting no shift gives 0.166, though the three came out in the measured order. From the stack with no layer, which wasn't the check's zero, they were 0.05 V off. The measured values were interpolated or scaled from other doses, and the other elements and quantities are unchecked at this one. No measured shift was compared for Pr.", "limits": "There is no silicon channel, gate metal or fixed charge, and the layer was put at the interface by hand. The potentials have no explicit long-range electrostatics. PET-MAD's energies favour large dipoles more than r²SCAN's do, so it probably exaggerates differences between layers. The slab's free faces can set its gap. The melt's height is fixed by an assumed volume for each oxide, which the added thickness mostly repeats.", "note": "This is one small glass. Its step scatters from glass to glass by 0.6 to 1.2 V, depending on the layer, so only the mean of many is a prediction. A state's shares are as our DFT code divides it among the atoms, and another division would give other shares.", "caution": "Some of these results are doubtful; see the notes after them.", "zero_of_the_shifts": "The blank only adds HfO₂ to HfO₂, which should shift nothing, yet its vacuum step lies 0.21 ± 0.05 V from that of the stack with no layer, for an unknown cause. So the zero of these shifts is unsure by about that much, and those from the blank were mostly more negative than the measured ones.", "threshold_shift_of_all_cells_V": {"mean": -0.309, "standard_error": 0.072, "cells": 127, "mean_from_the_stack_with_no_layer": -0.095}, "r2SCAN": {"vacuum_step_hafnia_less_silica_eV": 0.373, "slab_gap_eV": 3.736, "highest_filled_state_shares": {"O": 0.94, "Si": 0.0, "Hf": 0.04, "Pr": 0.02}, "lowest_empty_state_shares": {"O": 0.7, "Si": 0.28, "Hf": 0.01, "Pr": 0.01}, "threshold_shift_V": -1.622, "largest_force_left_eV_per_angstrom": 0.68, "dopants": {"Pr": {"effective_coordination_number": 4.95, "oxygen_bond_angstrom": 2.345, "share_of_its_oxygens_on_Si": 0.05, "share_of_its_oxygens_on_Hf": 1.0}}, "Si_O_Si_bridges": 46, "oxygens_on_one_Si": 4, "O_O_bonds": 0}, "structure_from_the_learned_potentials": {"cell_angstrom": [10.5, 10.5, 28.0], "elements": "O O O O O O O O O O Si O O Si O Si O Si Si Si O O Si O Si Si O O O O O O O O O Si Si Si Si O O O O Si Si Si Si O O O O O O Si O Si Si Si O Si Si O O O Si O O O O O O O Hf O O Hf O O O Hf Hf O Hf O Hf Hf Hf Hf O Hf O O Hf O O O Hf Hf Hf O O O O O O O O O O O O Hf Hf O Hf Hf O O O Hf O O Hf O O O O O Hf O O O O O O Hf O O Hf O O O O Hf O Pr O Pr Pr O O O Pr O", "tags": "0000001010011001100101110011100000010111111100110101001010111010101111111112112222111122112121221122222111122212112212111111212121221221221122221111111111", "positions_angstrom": [[5.554, 1.892, 6.207], [6.562, 4.452, 5.698], [10.26, 9.547, 7.644], [0.335, 1.472, 8.763], [4.855, 10.169, 7.571], [3.696, 0.195, 5.23], [9.586, 3.938, 11.559], [0.95, 10.071, 5.317], [1.418, 8.659, 12.274], [6.982, 8.707, 7.672], [5.445, 3.518, 6.501], [8.444, 6.226, 12.072], [4.987, 0.911, 11.484], [2.313, 3.588, 6.134], [0.058, 5.784, 7.91], [3.764, 6.606, 9.473], [3.457, 3.154, 11.659], [0.138, 5.9, 6.295], [1.889, 1.726, 8.366], [4.594, 7.474, 12.39], [4.656, 7.613, 8.476], [2.212, 6.728, 9.005], [2.066, 8.305, 13.74], [7.882, 3.587, 9.561], [2.177, 0.62, 5.691], [10.296, 10.442, 8.973], [6.998, 4.074, 12.023], [2.293, 0.72, 11.965], [8.248, 1.828, 11.607], [8.821, 9.131, 5.614], [3.919, 3.954, 6.043], [5.776, 3.847, 8.091], [0.394, 7.495, 5.945], [2.238, 0.575, 7.299], [6.264, 9.827, 5.431], [5.818, 10.029, 11.43], [7.304, 8.705, 6.059], [3.687, 1.621, 12.238], [0.936, 5.751, 9.3], [2.164, 9.719, 14.435], [8.889, 10.465, 9.786], [6.569, 5.761, 10.127], [3.949, 7.235, 10.942], [2.999, 3.667, 10.169], [7.601, 5.665, 6.141], [6.919, 4.729, 8.895], [8.697, 0.304, 11.358], [5.171, 8.991, 12.48], [7.612, 5.646, 7.763], [3.952, 4.946, 9.661], [9.173, 5.46, 5.694], [10.13, 0.159, 12.15], [2.057, 3.175, 7.682], [10.387, 9.056, 6.101], [0.921, 9.863, 10.031], [5.102, 0.3, 6.087], [6.94, 5.686, 11.734], [5.566, 8.991, 8.437], [1.514, 4.342, 9.959], [1.14, 10.113, 11.625], [8.147, 3.338, 11.129], [7.103, 7.134, 5.604], [5.817, 6.428, 12.612], [1.957, 2.213, 5.268], [9.938, 5.538, 11.859], [1.336, 4.87, 5.784], [5.851, 9.469, 9.936], [4.623, 9.896, 15.895], [1.932, 0.117, 16.943], [10.486, 6.271, 10.512], [2.932, 2.097, 9.563], [7.386, 10.064, 11.961], [3.006, 0.732, 15.37], [6.378, 1.716, 16.966], [8.18, 7.075, 19.07], [1.226, 7.36, 21.237], [9.801, 6.855, 17.001], [6.815, 4.416, 16.723], [8.225, 5.994, 22.713], [9.976, 4.695, 22.342], [4.728, 2.111, 21.24], [4.728, 5.991, 22.709], [9.966, 5.764, 18.684], [8.142, 1.588, 18.972], [1.355, 3.131, 17.097], [8.208, 8.153, 17.058], [6.474, 9.944, 22.339], [6.478, 4.698, 22.34], [0.283, 4.229, 15.64], [6.204, 0.674, 18.693], [6.474, 8.471, 20.947], [1.321, 2.024, 19.045], [1.225, 2.109, 21.241], [1.095, 4.567, 18.543], [1.224, 8.8, 22.762], [8.224, 0.742, 22.716], [4.913, 8.418, 17.418], [10.195, 0.644, 18.668], [9.974, 9.945, 22.34], [2.977, 3.22, 20.956], [9.976, 3.221, 20.954], [8.223, 8.8, 22.759], [4.729, 3.551, 22.766], [1.492, 2.037, 15.001], [1.225, 7.053, 19.088], [7.961, 8.869, 15.247], [4.696, 4.738, 18.286], [4.722, 0.742, 22.712], [9.976, 8.471, 20.95], [2.976, 8.472, 20.95], [3.438, 7.437, 13.497], [8.225, 7.359, 21.235], [2.9, 0.698, 18.67], [8.418, 4.44, 18.577], [4.725, 7.359, 21.235], [2.977, 4.695, 22.342], [1.258, 9.942, 19.136], [1.226, 5.99, 22.71], [6.402, 7.033, 17.016], [6.533, 5.618, 18.482], [3.388, 4.658, 14.2], [4.784, 7.134, 19.124], [1.73, 5.381, 14.777], [6.769, 9.549, 17.634], [8.227, 3.552, 22.766], [9.513, 9.639, 17.574], [9.973, 5.942, 20.754], [8.241, 2.182, 15.154], [8.226, 2.108, 21.242], [4.666, 1.865, 19.198], [1.225, 3.549, 22.77], [2.968, 0.693, 20.755], [3.217, 7.366, 17.115], [2.976, 5.944, 20.756], [9.971, 0.693, 20.757], [2.998, 5.864, 18.52], [4.725, 8.799, 22.763], [6.473, 0.693, 20.756], [8.057, 2.869, 17.129], [4.471, 9.879, 18.707], [1.223, 0.74, 22.714], [6.477, 5.943, 20.752], [6.478, 3.222, 20.953], [2.974, 9.946, 22.34], [0.424, 5.342, 13.094], [1.114, 8.476, 17.127], [3.255, 2.188, 16.97], [4.683, 3.897, 15.96], [10.128, 2.685, 14.054], [2.589, 4.872, 16.642], [1.268, 7.36, 14.765], [10.038, 2.145, 17.213], [6.753, 0.14, 15.112], [4.109, 1.601, 13.8]]}, "structure_after_r2SCAN": {"cell_angstrom": [10.5, 10.5, 28.0], "elements": "O O O O O O O O O O Si O O Si O Si O Si Si Si O O Si O Si Si O O O O O O O O O Si Si Si Si O O O O Si Si Si Si O O O O O O Si O Si Si Si O Si Si O O O Si O O O O O O O Hf O O Hf O O O Hf Hf O Hf O Hf Hf Hf Hf O Hf O O Hf O O O Hf Hf Hf O O O O O O O O O O O O Hf Hf O Hf Hf O O O Hf O O Hf O O O O O Hf O O O O O O Hf O O Hf O O O O Hf O Pr O Pr Pr O O O Pr O", "tags": "0000001010011001100101110011100000010111111100110101001010111010101111111112112222111122112121221122222111122212112212111111212121221221221122221111111111", "positions_angstrom": [[5.554, 1.892, 6.207], [6.562, 4.452, 5.698], [10.26, 9.547, 7.644], [0.335, 1.472, 8.763], [4.855, 10.169, 7.571], [3.696, 0.195, 5.23], [9.546, 4.071, 11.568], [0.95, 10.071, 5.317], [1.405, 8.701, 12.249], [6.982, 8.707, 7.672], [5.445, 3.518, 6.501], [8.328, 6.34, 12.006], [4.967, 0.972, 11.57], [2.313, 3.588, 6.134], [0.058, 5.784, 7.91], [3.735, 6.633, 9.474], [3.413, 3.209, 11.638], [0.138, 5.9, 6.295], [1.889, 1.726, 8.366], [4.491, 7.518, 12.411], [4.656, 7.613, 8.476], [2.187, 6.769, 8.992], [2.011, 8.493, 13.758], [7.893, 3.602, 9.553], [2.177, 0.62, 5.691], [10.296, 10.442, 8.973], [6.984, 4.115, 12.016], [2.268, 0.763, 11.872], [8.297, 1.896, 11.626], [8.821, 9.131, 5.614], [3.919, 3.954, 6.043], [5.776, 3.847, 8.091], [0.394, 7.495, 5.945], [2.238, 0.575, 7.299], [6.264, 9.827, 5.431], [5.772, 10.072, 11.434], [7.304, 8.705, 6.059], [3.608, 1.68, 12.237], [0.919, 5.797, 9.305], [2.189, 9.936, 14.305], [8.866, 10.53, 9.739], [6.509, 5.753, 10.103], [3.873, 7.252, 10.949], [2.968, 3.706, 10.15], [7.601, 5.665, 6.141], [6.919, 4.729, 8.895], [8.674, 0.344, 11.326], [5.106, 9.015, 12.441], [7.612, 5.646, 7.763], [3.919, 4.973, 9.622], [9.173, 5.46, 5.694], [10.09, 0.131, 12.085], [2.057, 3.175, 7.682], [10.387, 9.056, 6.101], [0.919, 9.859, 10.006], [5.102, 0.3, 6.087], [6.845, 5.728, 11.719], [5.566, 8.991, 8.437], [1.482, 4.385, 9.95], [1.109, 10.149, 11.607], [8.147, 3.394, 11.127], [7.103, 7.134, 5.604], [5.703, 6.437, 12.592], [1.957, 2.213, 5.268], [9.837, 5.694, 11.829], [1.336, 4.87, 5.784], [5.776, 9.53, 9.923], [4.343, 10.434, 15.86], [2.156, 0.141, 16.992], [10.438, 6.354, 10.474], [2.939, 2.131, 9.543], [7.345, 10.129, 11.888], [2.524, 1.097, 15.275], [5.774, 2.427, 17.011], [7.611, 7.767, 19.14], [0.644, 8.049, 21.305], [9.189, 7.477, 17.017], [6.268, 5.105, 16.845], [7.643, 6.684, 22.781], [9.394, 5.384, 22.41], [4.146, 2.8, 21.308], [4.146, 6.681, 22.778], [9.343, 6.499, 18.772], [7.558, 2.276, 19.026], [0.763, 3.842, 17.411], [7.624, 8.854, 17.032], [5.892, 10.633, 22.407], [5.896, 5.388, 22.408], [0.008, 4.565, 15.621], [5.645, 1.34, 18.773], [5.892, 9.16, 21.016], [0.761, 2.619, 19.145], [0.643, 2.798, 21.31], [0.469, 5.266, 18.729], [0.642, 9.489, 22.83], [7.642, 1.431, 22.785], [4.319, 9.168, 17.435], [9.557, 1.287, 18.746], [9.392, 10.635, 22.408], [2.394, 3.91, 21.024], [9.394, 3.91, 21.022], [7.64, 9.49, 22.828], [4.147, 4.24, 22.835], [0.81, 1.808, 14.678], [0.65, 7.754, 19.125], [7.512, 9.552, 15.237], [4.165, 5.394, 18.496], [4.14, 1.431, 22.78], [9.394, 9.16, 21.018], [2.394, 9.162, 21.018], [3.336, 7.527, 13.531], [7.643, 8.048, 21.303], [2.38, 1.264, 18.696], [7.884, 5.121, 18.66], [4.143, 8.049, 21.304], [2.395, 5.384, 22.41], [0.666, 10.623, 19.003], [0.644, 6.68, 22.779], [5.81, 7.755, 17.094], [5.971, 6.361, 18.576], [3.043, 4.738, 14.45], [4.218, 7.802, 19.205], [1.466, 5.693, 14.852], [6.268, 10.27, 17.681], [7.644, 4.241, 22.835], [8.977, 10.296, 17.594], [9.391, 6.632, 20.823], [7.738, 2.849, 15.276], [7.644, 2.798, 21.31], [4.076, 2.551, 19.201], [0.643, 4.238, 22.838], [2.386, 1.382, 20.824], [2.685, 7.969, 17.196], [2.394, 6.633, 20.824], [9.389, 1.382, 20.825], [2.49, 6.59, 18.642], [4.143, 9.489, 22.831], [5.891, 1.383, 20.824], [7.498, 3.544, 17.214], [4.026, 10.526, 18.897], [0.64, 1.43, 22.782], [5.895, 6.633, 20.82], [5.896, 3.911, 21.021], [2.392, 10.636, 22.408], [0.251, 5.599, 13.112], [0.54, 9.023, 17.145], [2.42, 2.658, 16.976], [4.166, 4.251, 16.428], [9.682, 3.098, 14.111], [2.089, 5.456, 16.839], [1.098, 7.695, 14.8], [9.499, 2.798, 17.331], [6.256, 0.861, 15.133], [3.928, 1.773, 13.821]]}, "notes_on_the_results": {"known_limit": "Where our DFT code holds a lanthanide's 4f shell in the core, it uses pslibrary's PAW files with an added f projector. That projector was set by agreement with VASP, so a repeat in VASP isn't wholly independent. "}, "run_times": ["melt and quench of 2 cells with the learned potential PET-MAD, 64 runs (154 atoms): 2,975 to 7,373 s each on 4 vCPUs (AMD EPYC, Intel Xeon).", "r²SCAN relaxation in our DFT code, 128 runs (154 atoms): 126 to 710 s each on 16 vCPUs (AMD EPYC, Intel Xeon).", "HSE06 single point in our DFT code, 4 runs (154 atoms): 412 to 942 s each on 16 vCPUs (AMD EPYC, Intel Xeon)."]}